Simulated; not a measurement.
{"formula": "AgZnVO4", "space_group": "I-4", "property": "point defect", "of": {"defect": "Nd on Ag's site"}, "method": {"name": "HSE06 supercell at one k-point, with the atoms held where r²SCAN left them after a search in PBEsol, and corrected for its size, with the 4f electrons of Nd held in the core, as many as Nd³⁺ has", "program": "VASP 6.6.1, with our DFT code for the band gap and the permittivities, and pydefect 0.10.1 for the correction", "known_error": "This sort of defect wasn't checked systematically, but donors' levels deeper than 0.1 eV were 0.3 eV from measured ones on average, and anion vacancies' 0.5 eV; any level at which the 4f shell of Nd gains or loses an electron is missing, and so is any charge that needs one."}, "notes": ["Charges from +2 to 0 were calculated, in a supercell of 56 atoms whose images lie 10.2 Å apart. There, at one mean-value k-point, away from Γ, VASP relaxed eleven defect structures with PBEsol, and then, with r²SCAN, the best at each charge that the defect held. A relaxation stops, often at its first step in the second functional, once it is predicted to gain under 4 meV more in the first or 8 meV in the second, and that gain is counted. One that runs out of steps may have up to 50 meV left. The size correction (after Kumagai and Oba) uses a static permittivity of 7.2 to 9.7 by axis.", "Each charge's spin was chosen at a k-point that splits degenerate levels, and in PBEsol unless another came close there, so a higher one may be the true one. Only the nearest neighbours are listed, so longer bonds may be left out.", "In such a compound of V, HSE06's gap may be too wide as well as too narrow, and the levels' depths err with it.", "The remaining notes are on the crystal's structure and ground state.", "r²SCAN puts Cu's and Ag's filled d levels too high, so such a compound's gap is typically 0.8 to 1.5 eV too narrow, and can close."], "caution": "Some of these results are doubtful; see the notes after them.", "structure": {"cell": {"a": 5.113, "c": 8.162}, "sites": [["Ag", "2a", 0, 0, 0], ["Zn", "2b", 0, 0, 0.5], ["V", "2c", 0, 0.5, 0.25], ["O", "8g", 0.1582, 0.2746, 0.3704]], "relaxed_in": "r²SCAN", "starting_structure": "a calculated one from the Alexandria database"}, "values": {"host_band_gap_eV": 3.77, "stable_charges": [2, 0], "further_charges_may_be_stable": true, "transition_levels": [{"charges": "+2/0", "above_valence_band_eV": 2.18, "below_conduction_band_eV": 1.58}]}, "ground_state": {"method": "r²SCAN", "program": "our DFT code", "energy_above_hull_meV_per_atom": 19, "magnetic_order": "none"}, "notes_on_the_results": {"notes": ["VASP then ran HSE06 on three of the defect's structures and on the perfect cell, with the atoms held. Those are the states that were stable in r²SCAN or might become so, and the hybrid hasn't tested any other charge. The valence-band top is the perfect cell's highest level, moved by r²SCAN's step from its k-point to the true top, and the gap of 3.8 eV is HSE06's by our DFT code.", "As the Fermi level rises through the gap, the defect's charge goes from +2 to 0. (+2/0) lies 2.18 eV above the valence-band top and 1.58 eV below the conduction-band bottom. It takes more than one electron at once, but there the charge +1 lies 0.08 eV higher, so near that a negative U isn't shown. No negative state was found to be stable in the gap.", "Counting from the valence-band top, the study from r²SCAN's energies, in the same gap, has (+2/+1) at 2.30 eV; (+1/0) at 2.78 eV.", "At a charge of +2, it has 6 O at 2.33 to 2.57 Å, where Ag had 4 O at 2.35 Å, and lies 0.5 Å off the site. At a charge of 0, with two unpaired electrons and 88% of the atoms' spin on two V, it has 6 O at 2.31 to 2.50 Å, where Ag had 4 O at 2.35 Å, and lies 0.7 Å off the site.", "At a charge of +1, HSE06 leaves a force of 1.8 eV/Å, net of any in the perfect cell, on an atom of a localised state that misses being stable by 0.08 eV, so that state might gain up to some tenths of an eV by relaxing.", "The 4f electrons of Nd are held in the core, so any band edge, level or trapping that they would bring is left out. No run was made at a negative charge, since the search stops where PBEsol shows no level of the defect's own for more electrons, so such a state isn't ruled out."]}, "run_times": {"this_property": ["Our DFT code, r²SCAN single point (7 atoms, 5×5×5 k-mesh): 8 s on 4 vCPUs (Intel Xeon).", "Our DFT code, HSE06 single point with band energies (7 atoms, 5×5×5 k-mesh, bands at 3 k-points): 27 s on 16 vCPUs (AMD EPYC).", "Our DFT code, r²SCAN single point with band energies (7 atoms, 6×6×6 k-mesh, bands at 4 k-points): 11 s on 4 vCPUs (Intel Xeon).", "Our DFT code, r²SCAN DFPT Γ-point phonons, permittivity and Born charges with their ground state (7 atoms, 128 k-points, further k-points of its own for the field's response): 17 s on 16 vCPUs (AMD EPYC).", "pydefect, finite-size charge corrections, 9 runs: 2 to 4 s each on 4 vCPUs, summing to 23 s.", "Its runs, timed or not, include those on the perfect crystal, and the semilocal search for the defect's structures."]}}